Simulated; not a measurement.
{"material": "R-3c Al₂O₃(0001) on Fm-3m Pd(111)", "what": "A dielectric film's permittivity, and the inverse capacitance of its ideal interface, calculated in r²SCAN+rVV10", "check_against_measurements": "The interface capacitance from this method failed its check against measurements, so it is only an ideal, abrupt interface's and shouldn't be taken for a real device's. On six measured capacitors it did worse than guessing, being about 60 m²/F too low for two of amorphous Al₂O₃, for which sapphire stood in, and from 7 too low to 9 too high for the others. The permittivities were far better than guessing, but also missed the bars that were set beforehand: the static one through a few crystals with soft modes, and the electronic one narrowly.", "cell": {"method": "Both lattices are from r²SCAN+rVV10 in VASP, and the electrode is strained to fit the film. This is the pair's smallest fit, whose faces needn't be those that would grow. The learned potential PET-MAD, with D3's dispersion, relaxed 32 placings and chose the endings and how the two lie. r²SCAN+rVV10 in our DFT code then relaxed the stack to 0.01 eV/Å, within any symmetry that it nearly had, and with the electrode's last 3 Å held where that potential left it. The DFT runs have no spin. It wasn't searched for unstable modes, and nothing tests whether the two would react.", "film": {"bulk_lattice_lengths_A": [4.749, 4.749, 12.952], "atoms": 50, "thickness_between_outer_atoms_A": 20.1, "plane_at_the_interface_before_relaxing": "1 Al"}, "electrode": {"bulk_lattice_lengths_A": [3.897, 3.897, 3.897], "atoms": 15, "thickness_between_outer_atoms_A": 9.0, "plane_at_the_interface_before_relaxing": "3 Pd", "strain_in_the_plane": "−0.5% and −0.5%"}, "shortest_distance_across": "2.48 Å, from the electrode's Pd to the film's O"}, "definitions": "The permittivity is along the film's normal. For a film of thickness t, 1/C per area is t/(ε ε₀) plus this one interface's inverse capacitance, and a capacitor's other interface adds its own. t counts from where the film would begin if all its atoms had the density of its middle, and each Å by which that plane is moved into the film adds 11.29/ε m²/F. A negative value only means that the film acts thinner than t. The added oxide thickness is the same quantity in Å of SiO₂. The electrode's imperfect screening is included. A small part of that, the Fermi level's rise within its bands, was worked out from its levels outside the program. Here t counts from 1.38 Å above the electrode's highest atom. Our DFT code's own output counts t from the input's dielectric_boundary, midway between the two sides, and lacks that small part, so it prints another value.", "with_relaxed_ions": {"method": "r²SCAN+rVV10, on 6×6 k-points with 0.15 eV of Gaussian smearing. A charged sheet over the film draws in 3×10¹² electrons per cm², and the values come from a straight line through the potential's change in the film. The ions relax in its field, at 0 K, with the film free along its normal and in shear but clamped in its plane. Constant forces cancel those that the first relaxation left.", "program": "Our DFT code (PAW, 500 eV)", "known_error": "The permittivity was a median of 4% from measurements at room temperature, on 39 crystals, but four of the five measured above 30 came out 18 to 110% too high. The inverse capacitance failed its check, and in trials on about 40 stacks a thicker film, a tighter relaxation or an electrode's finer k-mesh moved it by up to 0.8 m²/F, but for one that then fell into another structure.", "warnings": ["Some of these results are doubtful; see the notes after them."], "errors_from_the_lines_bend_and_any_leak_alone": {"permittivity": 0.2, "inverse_capacitance_m2_per_F": 0.2}, "static_permittivity": 11.3, "inverse_interface_capacitance_m2_per_F": -1.6, "added_oxide_thickness_A": -0.6, "notes_on_the_results": {"warnings": ["The gate stack's results may be inaccurate because the permittivity varies by 1.6% near the middle of the film. Use a thicker film of one material."]}}, "with_frozen_ions": {"method": "r²SCAN+rVV10, on 6×6 k-points with 0.15 eV of Gaussian smearing. A charged sheet over the film draws in 3×10¹² electrons per cm², and the values come from a straight line through the potential's change in the film. The ions are frozen.", "program": "Our DFT code (PAW, 500 eV)", "known_error": "The permittivity was 5% too high on average, against 36 measured crystals. This inverse capacitance wasn't compared with measurements. A k-mesh twice as fine moved it by up to 0.3 m²/F on ten electrodes. VASP repeated it within 0.5 on five of the six stacks that had a value in both codes.", "errors_from_the_lines_bend_and_any_leak_alone": {"permittivity": 0.008, "inverse_capacitance_m2_per_F": 0.1}, "electronic_permittivity": 3.09, "inverse_interface_capacitance_m2_per_F": -2.2, "added_oxide_thickness_A": -0.7}, "bulk_crystal": {"method": "The dielectric response of the film's bulk crystal in r²SCAN+rVV10, along the film's normal, at 0 K and in a fixed cell", "program": "our DFT code", "known_error": "Against measurements, the electronic value was 5% too high on average (41 crystals). The static one was a median of 5% off (43), but up to 60% too high where a mode is soft, and over three times too high in rutile.", "pressure_at_this_lattice_GPa": 0.8, "static_permittivity": 11.2, "electronic_permittivity": 3.08}, "structure": {"about": "As relaxed above. The first 50 atoms are the film's.", "cell_in_the_plane_A": [[4.749, 0.0], [-2.375, 4.113]], "symbols": "Al O O O Al Al O O O Al Al O O O Al Al O O O Al Al O O O Al Al O O O Al Al O O O Al Al O O O Al Al O O O Al Al O O O Al Pd Pd Pd Pd Pd Pd Pd Pd Pd Pd Pd Pd Pd Pd Pd", "positions_A": "0.00 0.00 37.12; 3.18 2.64 36.97; 0.87 1.44 36.97; 3.07 0.04 36.97; 0.00 2.74 36.10; 2.37 1.37 35.83; -0.74 1.46 34.83; 1.48 2.74 34.83; -0.74 4.02 34.83; 2.37 4.11 33.95; 0.00 2.74 33.50; 0.72 1.26 32.65; 0.92 4.11 32.65; 3.11 2.85 32.65; 2.37 1.37 31.82; -2.37 4.11 31.32; 1.65 0.11 30.48; 3.83 1.37 30.48; 1.65 2.63 30.48; 0.00 2.74 29.64; 2.37 1.37 29.16; 0.73 4.00 28.32; -1.45 2.74 28.32; 0.73 1.48 28.32; 2.37 4.11 27.48; 0.00 2.74 27.00; 1.65 2.85 26.16; -0.92 4.11 26.16; 4.02 1.26 26.16; 2.37 1.37 25.32; 0.00 0.00 24.84; 3.10 2.63 24.00; 0.92 1.37 24.00; 3.10 0.11 24.00; 0.00 2.74 23.16; 2.37 1.37 22.67; -0.72 1.48 21.83; 1.45 2.75 21.83; -0.73 4.00 21.83; 4.75 0.00 21.00; 0.00 2.74 20.51; 0.74 1.27 19.66; 3.28 0.01 19.66; 3.10 2.83 19.66; 2.37 1.37 18.68; 0.00 0.00 18.42; 1.57 0.09 17.52; 3.88 1.32 17.52; 1.67 2.71 17.52; 0.00 2.74 17.05; 2.37 1.37 6.00; 1.58 2.74 8.27; 0.79 4.11 10.52; 2.37 1.37 12.75; 3.94 1.35 15.04; 0.00 2.74 6.00; 1.58 0.00 8.27; 0.79 1.38 10.52; 0.00 2.74 12.80; 1.62 2.74 15.04; 0.00 0.00 6.00; -0.79 1.37 8.27; -1.58 2.74 10.52; 0.00 0.00 12.75; 1.57 0.03 15.04"}, "run_times": ["structure search with the learned potential PET-MAD and D3 (65 atoms): 146 s on 16 vCPUs (Intel Xeon).", "r²SCAN+rVV10 relaxation of the stack in our DFT code (65 atoms): 224 s on 16 vCPUs (Intel Xeon).", "r²SCAN+rVV10 gating of the stack with frozen ions in our DFT code (65 atoms): 141 s on 16 vCPUs (AMD EPYC).", "r²SCAN+rVV10 gating of the stack with relaxed ions in our DFT code (65 atoms): 371 s on 16 vCPUs (AMD EPYC).", "r²SCAN+rVV10 dielectric response of the bulk crystal in our DFT code (10 atoms): 32 s on 16 vCPUs (AMD EPYC)."]}